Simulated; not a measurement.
{"formula": "LiCeCuS3", "space_group": "P2_1/m", "property": "relaxed structure and formation energy", "method": {"name": "r²SCAN", "program": "dft", "known_error": "On compounds other than oxides and halides in our tests, it missed measured formation enthalpies by 0.06 eV per atom and volumes by 1.6% on average. Its competing phases and elements may have used any of our builds. Put on one zero, their energies agreed within 0.13 meV per atom in nine of ten, but about one magnetic run in fifty ended in another state."}, "notes": ["A learned potential took the relaxation's first steps, and DFT finished it. No distortion of lower symmetry was looked for, except any that an order of spins or orbitals brings, so the crystal may be unstable against one.", "The hull is built from a list of measured and predicted phases of these elements, in the same method. Most of those were relaxed by a learned potential and then loosely by DFT, which in a few left the potential's cell as it was.", "In our tests the cohesive energies of 22 transition metals missed by 0.4 eV per atom on average, and a compound carries its elements' errors in proportion.", "A label such as S1 counts that element's sites, in the structure's order.", "The formation energy is relative to bcc Li, fcc Ce, fcc Cu and orthorhombic S₈.", "Our list of phases has no other structure of this formula, so none was compared.", "r²SCAN leaves the 4f electron of trivalent Ce at the Fermi level, which can make an insulator a metal. A partly filled 4f shell has several states in r²SCAN, and a calculation can end in one that is up to 0.1 eV per atom above the lowest.", "r²SCAN puts Cu's and Ag's filled d levels too high, so such a compound's gap is typically 0.6 to 1.1 eV too narrow, and can close."], "caution": "Some of these results are doubtful; see the notes after them.", "values": {"formation_energy_eV_per_atom": -1.469, "energy_above_hull_meV_per_atom": 33, "cohesive_energy_eV_per_atom": 4.52, "band_gap_eV": 0.4, "gap_is_direct": false, "least_direct_gap_eV": 0.46, "density_g_per_cm3": 4.44, "volume_Å3_per_atom": 19.11, "magnetic_order": "none", "dimensions_of_bonding": 3, "is_polar": false, "nearest_neighbours_Å": {"Cu–S": 2.27, "Li–S": 2.5, "Ce–S": 2.7}, "neighbours": {"Li": "6 S at 2.50 to 2.80 Å [LiS₆ octahedron, uneven bonds, angles 87 to 94°]", "Ce": "7 S at 2.70 to 2.96 Å and 3 Cu (1 at 3.22 and 2 at 3.44 Å)", "Cu": "4 S (1 at 2.27, 2 at 2.32 and 1 at 2.41 Å), 2 Cu at 2.63 Å, 2 Li at 3.16 Å and 3 Ce (1 at 3.22 and 2 at 3.44 Å) [CuS₄ tetrahedron, angles 95 to 114°]", "S1": "3 Li (1 at 2.50 and 2 at 2.60 Å) and 2 Ce at 2.70 Å", "S2": "3 Cu (2 at 2.32 and 1 at 2.41 Å), 1 Li at 2.80 Å and 2 Ce at 2.91 Å", "S3": "1 Cu at 2.27 Å, 2 Li at 2.74 Å and 3 Ce (2 at 2.81 and 1 at 2.96 Å)"}, "shortest_distances_of_other_pairs_Å": {"Li–Li": 3.49, "Li–Ce": 3.7, "Ce–Ce": 3.77}, "lowest_mixture_of_other_formulas": [{"formula": "Ce3Cu2S7", "space_group": "P6_3", "share_of_atoms": 0.5, "formation_energy_eV_per_atom": -1.651, "structure_is_by_analogy": true}, {"formula": "Li2S", "space_group": "Fm-3m", "share_of_atoms": 0.25, "formation_energy_eV_per_atom": -1.511, "structure_is_from": "the Materials Project"}, {"formula": "CeCuS2", "space_group": "Pnma", "share_of_atoms": 0.167, "formation_energy_eV_per_atom": -1.645, "structure_is_from": "Alexandria"}, {"formula": "CuS", "space_group": "R-3m", "share_of_atoms": 0.083, "formation_energy_eV_per_atom": -0.293, "structure_is_from": "our own calculations"}], "energy_above_that_mixture_meV_per_atom": 33}, "structure": {"cell": {"a": 7.559, "b": 3.766, "c": 8.274, "beta": 103.22}, "sites": [["Li", "2e", 0.1513, 0.25, 0.1476], ["Ce", "2e", 0.6913, 0.25, 0.2321], ["Cu", "2e", 0.5958, 0.25, 0.5918], ["S", "2e", 0.081, 0.25, 0.8373], ["S", "2e", 0.2697, 0.25, 0.4935], ["S", "2e", 0.5892, 0.25, 0.8647]], "relaxed_in": "r²SCAN", "before_relaxation": {"source": "a calculated one from the Alexandria database", "space_group": "P2_1/m", "cell": {"a": 7.567, "b": 3.772, "c": 8.3, "beta": 102.86}, "sites": [["Li", "2e", 0.151, 0.25, 0.1475], ["Ce", "2e", 0.689, 0.25, 0.2313], ["Cu", "2e", 0.5966, 0.25, 0.5925], ["S", "2e", 0.0816, 0.25, 0.8371], ["S", "2e", 0.269, 0.25, 0.4954], ["S", "2e", 0.5905, 0.25, 0.8662]]}}, "notes_on_the_results": {"notes": ["With a gap as narrow as this crystal's, r²SCAN can put the wrong valley lowest, as it does in Ge.", "Through its 6 S, Li shares edges with 4 Li, 4 Ce and 2 Cu, and corners with 6 Ce and 1 Cu. Through its 7 S, Ce shares faces with 2 Ce, edges with 4 Li, 2 Ce and 3 Cu, and corners with 6 Li and 3 Cu. Through its 4 S, Cu shares edges with 2 Li, 3 Ce and 2 Cu, and corners with 1 Li, 3 Ce and 2 Cu (Cu–S–Cu 108°).", "The CeCuS₂ in the mixture lies 8 meV per atom below a measured form, which is in space group P2_1/c (COD 7222562).", "The CuS in the mixture lies 8 meV per atom below a measured form, which is in space group P6_3/mmc (COD 9009723).", "No moments survive from a start with parallel spins.", "The band gap is indirect, from Γ to the zone-boundary point k = (0, 0.5, 0.5). The least direct gap lies at Γ. Here k is in the reciprocal axes of the conventional cell.", "Its Ce comes out tetravalent, with no moment, which is doubtful in a compound without N, O, F or Cl: in our tests Ce was trivalent in all 30 such compounds that had a gap and a measured structure, though most of their formulas ask for that. So the real crystal, if it exists, may have moments on Ce, and then a narrower gap or none, whatever the method's usual error."]}, "run_times": {"relaxation_and_ground_state": ["The learned potential PET-MAD, first guess at the structure, which DFT may not use (12 atoms): 11 s on 4 vCPUs (AMD EPYC).", "r²SCAN single point, 3 runs (12 atoms): from 21 s (168 k-points) to 32 s (36 k-points, spin-polarised) on 4 vCPUs (Intel Xeon), summing to 75 s.", "r²SCAN relaxation (12 atoms, 80 k-points, 6 steps): 7 s on 16 vCPUs (AMD EPYC).", "r²SCAN single point with band energies (12 atoms, 100 k-points, bands at 181 k-points): 6 s on 16 vCPUs (AMD EPYC).", "r²SCAN single point with band energies (12 atoms, 100 k-points, bands at 10 k-points): 26 s on 4 vCPUs (Intel Xeon).", "Together these used 11 vCPU-minutes."]}}